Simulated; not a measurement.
{"formula": "CrPuO3", "space_group": "Pnma", "property": "dielectric response", "method": {"name": "r²SCAN+U (U = 1 eV on Cr) finite displacements for the vibrations and the Born charges, by forces and Berry phases, and HSE06 perturbation theory for the electronic permittivity, at 0 K, in its magnetic order and averaged over that order's domains", "program": "dft", "known_error": "In our tests of this method on magnetic insulators in which HSE06 gave a value, most of them with a U, the electronic permittivity was typically 5% from the measured one (12 crystals, whose mean errors reached 10%), and the static one typically 7% (15, many measured at room temperature, whose mean errors reached 21%)."}, "notes": ["Perturbation theory here doesn't take r²SCAN with spin, so the electronic permittivity is HSE06's, on the same structure.", "The indices and the reflectance, at normal incidence, hold well below the gap and above the vibrations, and the polarisability is by Clausius and Mossotti's relation. A single permittivity is a mean over directions, and the single index and the reflectance follow from the mean electronic permittivity. The principal indices are listed lowest first, and the birefringence is their spread.", "Tensors have x along a and y in the plane of a and b, and a Born tensor is that of the atom at its site's listed position, with a row for each direction of the field. An element's sites are numbered in the structure's order.", "The listed frequencies are harmonic, at Γ and transverse, with each degenerate set given once. Stability away from Γ wasn't calculated.", "The values leave out spin–orbit coupling.", "The remaining notes are on the crystal's structure and ground state.", "A partly filled 5f shell has several states in r²SCAN, and a calculation can end in one that is up to 0.1 eV per atom above the lowest, with another gap and another ranking of the magnetic orders.", "r²SCAN puts the filled 5f levels of plutonium too high and the empty ones too low, so the real gap may be much wider than r²SCAN's, as it was by 1.5 to 2 eV in our tests of three dioxides.", "r²SCAN+U can choose the wrong magnetic order, or give one to a crystal that really has none."], "caution": "Some of these results are doubtful; see the notes after them.", "structure": {"cell": {"a": 5.468, "b": 7.697, "c": 5.447}, "sites": [["Cr", "4a", 0, 0, 0], ["Pu", "4c", 0.0332, 0.25, 0.497], ["O", "4c", 0.4845, 0.25, 0.5715], ["O", "8d", 0.2013, 0.535, 0.7013]], "relaxed_in": "r²SCAN+U (U = 1 eV on Cr)", "starting_structure": "a calculated one from the Open Quantum Materials Database"}, "values": {"static_permittivity": 21.4, "electronic_permittivity": 5.39, "ionic_permittivity": 16.0, "refractive_index": 2.32, "principal_refractive_indices": [2.3, 2.315, 2.352], "birefringence": 0.052, "reflectance_below_the_gap": 0.158, "electronic_polarisability_Å3_per_formula_unit": 8.13, "static_permittivity_tensor": [[17.9, 0, 0], [0, 27.5, 0], [0, 0, 18.7]], "electronic_permittivity_tensor": [[5.29, 0, 0], [0, 5.53, 0], [0, 0, 5.36]], "born_charges_e": [{"site": "Cr", "mean": 3.57, "tensor": [[3.52, -0.21, -0.02], [-0.07, 3.64, -0.07], [0.1, 0.09, 3.56]]}, {"site": "Pu", "mean": 4.2, "tensor": [[3.87, 0, 0.33], [0, 4.56, 0], [0.52, 0, 4.17]]}, {"site": "O1", "mean": -2.62, "tensor": [[-2.0, 0, -0.11], [0, -3.44, 0], [-0.27, 0, -2.42]]}, {"site": "O2", "mean": -2.58, "tensor": [[-2.7, 0.15, 0.57], [0.09, -2.38, -0.05], [0.49, -0.02, -2.66]]}], "infrared_active_frequencies_cm-1": [97, 98, 132, 166, 168, 198, 271, 272, 303, 307, 329, 329, 361, 365, 370, 390, 409, 416, 428, 442, 522, 538, 543, 558, 581], "permittivity_that_each_adds": [0.17, 0.06, 5.06, 2.19, 1.97, 0.15, 0.0, 0.04, 0.23, 0.17, 0.54, 0.0, 0.1, 0.3, 1.22, 0.01, 0.97, 0.93, 0.03, 0.25, 0.16, 0.01, 0.48, 0.39, 0.54], "other_optical_frequencies_cm-1": [66, 78, 84, 103, 104, 111, 125, 176, 178, 180, 201, 255, 274, 291, 302, 329, 338, 363, 369, 402, 403, 431, 436, 481, 546, 575, 575, 575, 593, 688, 689, 723], "highest_polar_longitudinal_frequency_cm-1": 720}, "ground_state": {"method": "r²SCAN+U", "program": "dft", "energy_above_hull_meV_per_atom": 0, "magnetic_order": "ferrimagnetic", "kind_of_order_is_decided_in_this_method": false}, "notes_on_the_results": {"notes": ["Of the 16.0 that the ions add to the mean permittivity, 5.06 comes from the vibration at 132 cm⁻¹ (kinetic energy 51% O, 27% Cr and 22% Pu), 2.19 from that at 166 cm⁻¹ (37% O, 35% Cr and 28% Pu) and 1.97 from that at 168 cm⁻¹ (36% Cr, 34% O and 30% Pu). The lowest vibration that adds 0.1 or more is at 97 cm⁻¹ (91% Pu), and adds 0.17. The polar vibrations' mean frequency, weighted by what each adds and taken over inverse squares, is 178 cm⁻¹.", "The lowest optical vibration's kinetic energy is 97% Pu, and the highest one's 100% O.", "Where the gap without exact exchange is narrow or closed, as it is here, HSE06's electronic permittivity can be far off.", "The structure's symmetry forbids piezoelectricity.", "For comparison, the crystal was relaxed again and calculated wholly in PBEsol, with a U of 2.8 eV on Cr and 4 eV on Pu. Its volume there is 0.7% smaller. Its gap on the k-mesh is then 2.03 eV. That gives a mean electronic permittivity of 6.26 and a static one of 20.9, with the lowest vibration at 67 cm⁻¹. That relaxation, and any run in PBEsol with phonons or Berry phases, count in this record's times, but not in its values.", "The remaining notes are on the crystal's structure and ground state.", "The lowest calculated mixture of competing phases rests on the fitted energy of Cr, with which that metal's compounds are usually off by 0.1 eV for each of its atoms, and seldom by over 0.3. Alloys and other metal-rich compounds of Cr are left out in r²SCAN+U, and one of them might lower the mixture.", "The ground state's moments on plutonium are the spins alone, without the orbital moments that spin–orbit coupling brings. The real moments on plutonium, and their order, may be quite different, or they may vanish.", "The magnetic order is undecided, since the lowest states are too close to rank with confidence.", "The gap depends on the order: in r²SCAN+U and on the same k-points, another state, with opposed spins and no net moment, has a gap that is 0.30 eV wider."]}, "run_times": {"this_property": ["r²SCAN+U finite-difference Γ-point phonons with their ground state (20 atoms, 200 k-points, spin-polarised): 36 min on 16 vCPUs (AMD EPYC).", "r²SCAN+U single point with Berry-phase polarisation, 31 runs (20 atoms, 245 k-points, spin-polarised): 1.9 to 13 min each on 16 vCPUs, summing to 3.3 h.", "HSE06 single point (20 atoms, 36 k-points, spin-polarised): 7.6 min on 16 vCPUs (AMD EPYC).", "HSE06 DFPT permittivity and Born charges with their ground state (20 atoms, 36 k-points, 144-point k-mesh for the field's response in a reduced basis, 18-point k-mesh for the exact exchange in that response, spin-polarised): 4.4 h on 32 vCPUs (Intel Xeon).", "PBEsol+U single point, 4 runs (20 atoms, spin-polarised): from 20 s (24 k-points, light settings) to 55 s (36 k-points) on 4 vCPUs (Intel Xeon), summing to 2.4 min.", "PBEsol+U single point (20 atoms, 200 k-points, spin-polarised): 25 s on 16 vCPUs (AMD EPYC).", "PBEsol+U search for the lowest filling of the orbitals, 2 runs (20 atoms, 12 k-points, spin-polarised, light settings): 28 to 62 s each on 4 vCPUs (Intel Xeon).", "PBEsol+U relaxation (20 atoms, 36 k-points, spin-polarised, 8 steps): 63 s on 16 vCPUs (AMD EPYC).", "PBEsol+U single point with band energies, 2 runs (20 atoms, 200 k-points, spin-polarised): 32 s (bands at 97 k-points) and 48 s (bands at 20 k-points) on 16 vCPUs.", "PBEsol+U DFPT Γ-point phonons, permittivity and Born charges with their ground state (20 atoms, 72 k-points, 288-point k-mesh for the field's response in a reduced basis, spin-polarised): 32 min on 16 vCPUs (AMD EPYC).", "Together these used 214 vCPU-hours."]}}